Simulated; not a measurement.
{"formula": "CoPaF6", "space_group": "R-3", "property": "refractive index and optical absorption", "method": {"name": "r²SCAN+U by independent particles, moved to HSE06's gap, without excitons, local fields, phonons or spin–orbit coupling", "program": "dft", "known_error": "We have no test on magnets, and in our tests on 54 other crystals with direct gaps over 1.2 eV, it missed the refractive index measured below the gap by 3% on average."}, "notes": ["Spin–orbit coupling, which is left out, splits a partly filled f shell, and may change the gap and this spectrum markedly.", "The onsets share the error of HSE06's gap. We have no test on such magnets, and in our tests on four magnetic dioxides of actinides HSE06 missed the measured gap by 0.3 eV on average.", "Coordinates of k are in the reciprocal axes of the conventional cell.", "The remaining notes are on the crystal's structure and ground state.", "Few compounds of Pa have been made, so a missing competing phase is likelier than usual.", "A partly filled 5f shell has several states in r²SCAN, and a calculation can end in one that is up to 0.1 eV per atom above the lowest, with another gap and another ranking of the magnetic orders.", "r²SCAN puts the filled 5f levels of protactinium too high and the empty ones too low, so the real gap may be much wider than r²SCAN's, as it was by 1.5 to 2 eV in our tests of three dioxides.", "With spin–orbit coupling a gap in r²SCAN+U is usually too narrow, so it needn't be nearer the real one than the gap without.", "r²SCAN+U can choose the wrong magnetic order, or give one to a crystal that really has none."], "caution": "Some of these results are doubtful; see the notes after them.", "structure": {"cell": {"a": 5.53, "c": 14.674}, "sites": [["Co", "3a", 0, 0, 0], ["Pa", "3b", 0, 0, 0.5], ["F", "18f", 0.0157, 0.3867, 0.7465]], "relaxed_in": "r²SCAN+U (U = 2.3 eV on Co)", "starting_structure": "a calculated one from the Alexandria database"}, "values": {"refractive_index_at_long_wavelengths": 1.49, "electronic_permittivity": 2.22, "refractive_index_at_589_nm": 1.5, "birefringence_at_long_wavelengths": 0.001, "birefringence_at_589_nm": 0.001, "abbe_number": 70, "onset_of_direct_absorption_at_1_per_μm_eV": 6.05, "onset_above_band_gap_eV": 2.95, "onset_of_direct_absorption_at_10_per_μm_eV": 6.12, "direct_absorption_at_589_nm_per_μm": 0, "efficiency_of_an_ideal_solar_cell_0.5_μm_thick_by_direct_absorption_percent": 0.0}, "ground_state": {"method": "r²SCAN+U", "program": "dft", "energy_above_hull_meV_per_atom": 77, "magnetic_order": "ferromagnetic"}, "notes_on_the_results": {"notes": ["Every transition is moved up by 2.08 eV, which makes the least direct gap 3.82 eV, as in HSE06. The band gap in HSE06 is 3.11 eV, and without a phonon or the flip of a spin nothing is absorbed between the two.", "The transition across r²SCAN+U's least direct gap, at the zone-boundary point k = (0, 0, 1.5), is forbidden or nearly so: its Kane energy 2|p|²/m is under 0.01 eV. No transition at that point up to 3.0 eV higher has a mean Kane energy of 1 eV.", "Direct absorption that is under 1 per μm, but can still matter in a thick piece, begins at the least direct gap of 3.82 eV.", "The polarisations' onsets lie close together: their spread, from where one reaches 1 per μm to where all do, is 0.01 eV.", "Up to 11 eV, the mean ε₂, smoothed by 0.1 eV, has 5 peaks, of which the lowest in energy and the most prominent are 1.2 at 6.2 eV, 0.80 at 8.0 eV, 0.47 at 8.5 eV and 1.9 at 10.1 eV.", "Sunlight (AM1.5G) offers 1.3 mA/cm² above the band gap of 3.11 eV, of which a film 500 nm thick on a mirror, with no reflection at its front, absorbs 0.0 by direct transitions. With only the radiative loss of a perfect absorber with that gap, a film's efficiency would be 0.0%. That is as uncertain as the absorption near the edge.", "The shift exceeds the gap that it corrects, so the strength of the absorption near the edge is uncertain. Where that absorption is strong, the index is uncertain too, even at long wavelengths. In a magnet one shift for all transitions is crude, and those within an ion's own shell, which colour many such crystals, are missing. With Pa, spin–orbit coupling could lower the edge by anything from almost nothing to about 1.2 eV, and no value from this spectrum is corrected for that. If p, d or f levels of Pa form a band edge, spin–orbit coupling mixes them, which can brighten a weak or forbidden transition, though not one that parity forbids. r²SCAN+U misplaces the f levels of Pa, so the transitions from or to them are unreliable.", "The remaining notes are on the crystal's structure and ground state.", "The crystal's relaxation began in space group P-1 with 8 atoms in the primitive cell, and ended within 0.03 Å of the higher symmetry of space group R-3.", "The lowest calculated mixture of competing phases rests on the fitted energy of Co, with which that metal's compounds are usually off by 0.1 eV for each of its atoms, and seldom by over 0.3. Alloys and other metal-rich compounds of Co are left out in r²SCAN+U, and one of them might lower the mixture.", "The ground state's moments on protactinium are the spins alone, without the orbital moments that spin–orbit coupling brings. The real moments on protactinium, and their order, may be quite different, or they may vanish."]}, "run_times": {"this_property": ["HSE06 single point with band energies, 2 runs (8 atoms, 60 k-points, bands at 6 k-points, spin-polarised): 90 s to 2.9 min each on 16 vCPUs.", "PBEsol+U single point, 2 runs (8 atoms, 3×3×3 k-mesh, spin-polarised): 4 to 83 s each on 4 vCPUs.", "PBEsol+U search for the lowest filling of the orbitals (8 atoms, 3×3×3 k-mesh, spin-polarised, light settings): 69 s on 4 vCPUs (Intel Xeon).", "r²SCAN+U single point with independent-particle optics, 2 runs (8 atoms, 384 k-points, spin-polarised): 39 s (1 k-point for the optics, 30 empty bands) and 3.2 min (45 empty bands, k·p interpolation between the k-points) on 16 vCPUs (AMD EPYC).", "Together these used 2.4 vCPU-hours."]}}